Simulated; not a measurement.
{"formula": "La6Co2Ag", "space_group": "Immm", "property": "orbital make-up of the electronic states", "method": {"name": "r²SCAN, with Löwdin's projections of the states", "program": "our DFT code", "known_error": "In our tests on 61 crystals, our DFT code and VASP agreed within 0.05 eV on a centre and 1 point on a share nine times in ten, but another choice of orbitals often changes a share by 10 to 60% of itself, and typically moves a centre by 0.1 eV, or by 0.3 for an early metal's d and 0.7 for a metal's p."}, "notes": ["Our DFT code projects the states on free atoms' orbitals, made orthogonal by Löwdin's method, and our own script averages over energy, so counts and shares are approximate.", "A shell's centre is the mean energy of the middle 80% of its filled states, over all its element's atoms, and its marks are the means around their 10% and 90% points. Its count includes its share of the bonds, so a formally empty shell has one too.", "Energies are from the Fermi level, and states are counted down to −12 eV, or −17 for La 5d. A shell may have gaps between its marks, so its centre is a mean and needn't be a level. Weight in a distant band can pull a mark far out, and the centre too.", "Densities of states are of both spins, and are converged to about 5%, except beside narrow peaks and in dips. Those at the Fermi level are averaged over about 0.1 eV, so beside a steep edge they take in its tail.", "The rest of the states lies in shells that aren't named, such as most elements' outer s, or in no orbital, as between the atoms. Most metals' empty p shells aren't projected on, so their neighbours' counts and shares take in part of that weight.", "The d shell of La is wide enough to take in part of the neighbours' states, so its weight in the filled states and at the Fermi level can be too high.", "The f shell of La is empty in the free atom, so its count is mixed in from other states, and its weight in the filled states and at the Fermi level depends much on the projection.", "The remaining notes are on the crystal's structure and ground state.", "r²SCAN puts the magnetic metals Cr, Fe and Co too low in energy beside many of their compounds, so one that has been made can seem unstable, most of all where that element is among its competing phases."], "values": {"filled_shells": {"La 5d": {"electrons_per_atom": 2.3, "centre_eV": -1.44, "lower_mark_eV": -3.0, "upper_mark_eV": -0.3}, "La 4f": {"electrons_per_atom": 0.2, "centre_eV": -1.25, "lower_mark_eV": -2.5, "upper_mark_eV": -0.2}, "Co 3d": {"electrons_per_atom": 7.9, "centre_eV": -1.6, "lower_mark_eV": -2.2, "upper_mark_eV": -0.8}, "Ag 4d": {"electrons_per_atom": 9.7, "centre_eV": -4.97, "lower_mark_eV": -5.4, "upper_mark_eV": -4.6}}, "states_at_the_fermi_level_per_eV_per_atom": 0.79, "mean_states_per_eV_per_atom_in_ranges_from_the_fermi_level": {"−1.5 to 0 eV": 1.22, "−0.3 to 0 eV": 0.83, "0 to 0.3 eV": 0.82, "0 to 1.5 eV": 1.3}, "shares_at_the_fermi_level_percent": {"La 5d": 67, "Co 3d": 11, "La 4f": 6, "Ag 4d": 1, "the rest": 15}, "states_at_the_fermi_level_per_eV_per_atom_of_its_element": {"La 5d": 0.79, "La 4f": 0.074, "Co 3d": 0.39, "Ag 4d": 0.041}}, "structure": {"cell": {"a": 9.393, "b": 10.408, "c": 10.474}, "sites": [["La", "8l", 0, 0.2913, 0.2057], ["La", "8m", 0.193, 0, 0.1682], ["La", "8n", 0.3099, 0.3283, 0], ["Co", "4g", 0, 0.1671, 0], ["Co", "4i", 0, 0, 0.3583], ["Ag", "2b", 0, 0.5, 0.5], ["Ag", "2d", 0.5, 0, 0.5]], "relaxed_in": "r²SCAN", "starting_structure": "a calculated one from the Alexandria database"}, "ground_state": {"method": "r²SCAN", "program": "our DFT code", "energy_above_hull_meV_per_atom": 27, "magnetic_order": "none"}, "notes_on_the_results": {"notes": ["Within 1.5 eV of the Fermi level the density of states, per eV and atom and averaged over about 0.1 eV, is highest (2.12) at the lower end of that range. Within 1.5 eV of the Fermi level it is lowest (0.75) at −0.05 eV."]}, "run_times": {"this_property": ["Our DFT code, r²SCAN single point with density of states (18 atoms, 5×5×5 k-mesh, 10×10×10 k-mesh for the density of states): 2.1 min on 16 vCPUs (AMD EPYC)."]}}